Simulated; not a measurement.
{"title": "A matched pair for the selective deposition of Mo: MoCl₅, with butanal as the inhibitor, on TiSi₂(001) and on SiO₂", "precursor": "MoCl₅ [molybdenum pentachloride]", "inhibitor": "butanal", "co-reactant": "H₂ [hydrogen]", "series": ["Selective deposition: MoCl₅ [molybdenum pentachloride], after butanal, on two surfaces. The first is each member in turn, and the second is amorphous SiO₂ with 4.1 OH per nm²", "Selective deposition: MoCl₅ [molybdenum pentachloride], after each inhibitor, on two surfaces. The first is bare C54-TiSi₂(001), and the second is amorphous SiO₂ with 4.1 OH per nm²"], "method": "Plane-wave PAW DFT, on periodic slabs. Learned potentials quenched any glass and proposed the poses and paths, and r²SCAN+rVV10 refined the lowest, so it gives the structures, bond lengths and charges. The other functionals' energies are single points on those structures, with hybrids only where the slab has a gap. A lower pose or path may exist, and only a few sorts of first reaction were searched. On a layer those were up to three sorts at what is left of the surface, and one attack on the inhibitor.", "known_errors": "Such calculations failed our test of whether they predict a measured selectivity. A kinetic rule, which we fixed beforehand, turned their energies into a call of growth on one surface, on the other, or with no selectivity. It was right for 22 of 50 published cases (44%), where always saying “no selectivity” is right for 25. Of the 25 selective cases it got 6 and had 3 backwards, and it called 9 of the other 25 selective. Where all the functionals agreed it was right for 19 of 38. On 24 further cases it got 11, as does that same guess. This tests the slabs, the energies and that rule together, and says nothing of any one energy's accuracy. The simpler comparisons of rates that are given here weren't tested themselves, and neither they nor the methods' agreement should be read as a forecast of whether or where a film grows. Each surface is one small, ideal patch, which is taken to stay as it is. A rate is that of the most reactive site that was found, however scarce, so a face with few such sites can seem as reactive as one with many. Steps, grain boundaries, dirt, later reactions, the precursor's decomposition in the gas and the growth of nuclei are left out, so a ratio of first steps' rates isn't a film's selectivity. This method's transition states missed our check against measurements: r²SCAN+rVV10 put 18 of 19, mostly of small molecules on silicon and metals, lower against the gas than experiments do, and was off by 0.38 eV on average (76% of their mean size, or 3.7 decades in a rate at 250 °C), and rev-vdW-DF2 by 0.30 eV (59%). A second check judged r²SCAN+rVV10's mean errors by pass marks that we fixed beforehand. Its measurements are mostly of small molecules, and its desorptions mostly of weakly bound ones, near 200 K. The 55 free-energy barriers to desorption from metals were 22% off, mostly too high, which passes, but is no better than guessing one value for all (rev-vdW-DF2 was 30% off, mostly too low, and misses). Without Au and Ag r²SCAN+rVV10's error is 32%, which would miss. The 31 on bare oxides and graphite were 18% off, which passes (rev-vdW-DF2 was 29% off, and misses). The 20 prefactors of desorption were 1.5 decades off, mostly too high, which only just passes, but is no better than guessing one value for all. The 16 free-energy barriers to a first reaction on metals were 26% off, mostly too low, which misses (rev-vdW-DF2 was 26% off, mostly too low, and misses). The 14 free-energy barriers to a layer's decomposition on metals were 51% off, mostly too high, which misses, and is no better than guessing one value for all (rev-vdW-DF2 was 50% off, and misses). The worst was four times too high, in a perfect layer that left its fragments no free site, and 3 more layers gave no value. The 10 chances that a precursor reacts at a collision were 4.2 decades off, too high in 8, which misses, and is no better than guessing one value for all (rev-vdW-DF2 was 4.0 decades off, too high in 8, and misses). About half of those references are our estimates from the dose that saturates a face, whereas the calculation is for its best site. The 12 chances that H₂ or CH₄ reacts at a collision with a metal were 1.6 decades off, too high in 12, which passes (rev-vdW-DF2 was 1.0 decades off, too high in 10, and passes). The 43 full layers' densities were 27% off, which misses. On metals the outcome was right for 42 of 43 molecules that react on heating, and 18 of 27 that leave whole, which misses. Another 5 of its slowest cases hadn't ended. No rate was checked for a precursor of Mo, Ru or Hf, on a native oxide, or for any precursor on a layer. The TiSi₂(001) slab isn't in its lowest form. The values here count from the slab as it was prepared, unless they say otherwise. We didn't test whether a state has taken a lower form. The SiO₂ slab isn't in its lowest form. The values here count from the slab as it was prepared, unless they say otherwise.", "definitions": "Energies are electronic ones, in eV, with no zero-point term. A binding energy, a top and a reaction energy count from the surface and the molecule apart, and are negative where they lie lower. A reaction's top is its highest saddle, or what stands in for one, and its products may lie higher still. Its barrier is that top above the whole molecule's bound state, as it's given. No barrier was searched between that state and the gas or a path's start, so the desorption barrier is taken as the binding's size. A reaction's values are those of the site where its path was followed, and its product may lie lower at another. A table of the fastest reaction's rates takes each method's own fastest at each temperature. But on a layer each reaction's way in from the gas was followed too, and gives the top where it's the harder step. A layer's loss counts from the intact layer, with any co-reactant apart. It's that of one of the better-held molecules, so a weaker one may go sooner, and the last ones later. A method that has no value for it is given r²SCAN+rVV10's in the fates. Those and the uptakes are a freshly dosed layer's, before any co-reactant. A star marks what is bound to the surface, and ·H a molecule or ligand that has taken up a hydrogen.", "rates": {"about": "Rates are by transition-state theory, from each named method's energies on r²SCAN+rVV10's structures, with a value for each temperature. The spread is the range of the methods' logarithms. rev-vdW-DF2 and optB88-vdW are close kin, so their agreement shows little. Gases are ideal, with their translation, rigid rotation, symmetry number and spin. Calculated vibrations are r²SCAN+rVV10's harmonic ones, of the whole molecule and of the surface's light atoms that it engages. A small imaginary one counts as real, and any under 50 cm⁻¹ is raised to that. Vibrations from the clean face are r²SCAN+rVV10's harmonic ones for the same sort of state without the inhibitor, so they leave out any entropy that crowding takes. Estimated vibrations come from a rule of ours, which turns a gas's rigid motions into soft vibrations and is fitted to calculated ones, so their prefactors are only typical ones. On 919 calculated states, most of them outside that fit, it misses the free energy's thermal part by 12% on average (about 13-fold in a rate at 280 °C), and by far more with bulky ligands, so it's shifted to match a like calculated state where there is one. Every site is taken to cover 0.2 nm², to match the calculated one, to ignore its neighbours and to trap each molecule that strikes it while it's empty. Desorption follows from that by detailed balance. “At once” marks a constant over kT/h, about 10¹³ s⁻¹, where this theory fails and no spread is given. A reaction's rate is how fast an unreacted site is converted for good, if that were its only reaction. A product can fall back until its by-product leaves, or until a further step uses it up, which is assumed to take a second. Only the time that a site spends unreacted is counted, so a rate can exceed that step's. An H atom that splits off an arriving molecule on a metal is assumed not to return. The rate includes the wait for a molecule, so it can't exceed the collisions, and methods that all reach that limit may still differ on the barrier. Tunnelling, other conformers and a weakly bound molecule's free gliding are left out, so the spread isn't the whole error. These are single steps on an ideal face, and not rates of growth.", "celsius": [250, 400, 550], "pressures_Pa": {"precursor": 10, "inhibitor": 100, "co-reactant": 100}}, "surfaces": {"TiSi₂(001)": {"is": "bare C54-TiSi₂(001)", "note": "This four-layer slab takes a slight (2×1) distortion, which is calculated and not a measured one.", "work_function_eV": {"r²SCAN+rVV10": 3.84}}, "SiO₂": {"is": "amorphous SiO₂ with 4.1 OH per nm²", "note": "This is one patch of 1.5 nm² of one glass, whose sites differ from each other and from other patches'. It has strained small rings, and hollows about 5 Å deep.", "slab's_band_edges_from_the_vacuum_eV": {"r²SCAN+rVV10": {"highest_filled": -8.15, "lowest_empty": -1.93}, "HSE06-D3(BJ)": {"highest_filled": -9.09, "lowest_empty": -1.75}}}}, "precursor_on_the_clean_surfaces": {"TiSi₂(001)": {"cell": "1.57 nm², 96 atoms before the gas, 3×3 k-points and 510 eV", "whole_molecule": {"held_by": "2 bonds between its Mo and the face's Si, 4 bonds between its Cl and the face's Ti and 2 bonds between its Cl and the face's Si", "shortest_distances_Å": {"its Mo to the face's Si": 2.5, "its Cl to the face's Ti": 2.34, "its Cl to the face's Si": 2.71}, "its_most_stretched_bond": "Mo–Cl, by 15%", "bader_charge_of_the_bound_molecule_e": -1.87, "binding_energy_eV": {"r²SCAN+rVV10": -7.48, "rev-vdW-DF2": -7.02, "optB88-vdW": -7.0, "spread": "0.48 eV (6%)"}, "vibrations": "calculated", "desorption": {"log10_prefactor_per_second_at_400_C": 18.8, "log10_rate_constant_per_second": {"r²SCAN+rVV10": [-51.9, -36.1, -26.2], "rev-vdW-DF2": [-47.4, -32.6, -23.3], "optB88-vdW": [-47.2, -32.5, -23.2], "spread": [4.7, 3.6, 3.0]}}}, "fastest_reaction_by_r²SCAN+rVV10_at_400_C": {"equation": "MoCl₅ → MoCl₃* + Cl* + Cl*, in which further bonds part too", "sort": "scission of its Mo–Cl bond", "lengths_at_its_top_Å": {"Mo–Cl, parting": 3.35}, "bader_charge_of_the_gas's_atoms_at_its_end_e": -2.12, "barrier_eV": {"r²SCAN+rVV10": 0.23, "rev-vdW-DF2": 0.21, "optB88-vdW": 0.2, "spread": "0.03 eV (13%)"}, "top_eV": {"r²SCAN+rVV10": -7.25, "rev-vdW-DF2": -6.8, "optB88-vdW": -6.8, "spread": "0.45 eV (6%)"}, "reaction_energy_eV": {"r²SCAN+rVV10": -7.87, "rev-vdW-DF2": -7.39, "optB88-vdW": -7.43, "spread": "0.48 eV (6%)"}, "vibrations": "calculated", "log10_prefactor_per_second_at_400_C": 12.6, "notes_on_the_results": {"doubts": ["Bonds other than its own changed too, and the energies include that."]}}, "log10_rate_of_the_fastest_reaction_per_site_per_second": {"r²SCAN+rVV10": [4.1, 3.9, 3.6], "rev-vdW-DF2": [4.1, 3.8, 3.5], "optB88-vdW": [4.1, 4.0, 3.7], "spread": [0.0, 0.2, 0.2]}}, "SiO₂": {"cell": "1.45 nm², 101 atoms before the gas, 1×1 k-points and 540 eV", "whole_molecule": {"held_by": "1 bond between its Mo and the face's O and 1 hydrogen bond between its Cl and the face's H", "shortest_distances_Å": {"its Mo to the face's O": 2.28, "its Cl to the face's H": 2.11}, "bader_charge_of_the_bound_molecule_e": -0.04, "binding_energy_eV": {"r²SCAN+rVV10": -1.08, "rev-vdW-DF2": -0.9, "optB88-vdW": -1.18, "HSE06-D3(BJ)": -1.15, "spread": "0.28 eV (26%)"}, "vibrations": "calculated", "desorption": {"log10_prefactor_per_second_at_400_C": 17.6, "log10_rate_constant_per_second": {"r²SCAN+rVV10": [8.3, 10.4, 11.7], "rev-vdW-DF2": [10.0, 11.7, 12.8], "optB88-vdW": [7.4, 9.7, 11.1], "HSE06-D3(BJ)": [7.6, 9.9, 11.3], "spread": [2.6, 2.0, 1.7]}}}, "fastest_reaction_by_r²SCAN+rVV10_at_400_C": {"equation": "O–H* + MoCl₅ → O–MoCl₄* + HCl", "doubts": ["Some of these results are doubtful; see the notes after them."], "sort": "exchange of its Cl with the face's O–H", "lengths_at_its_top_Å": {"O–H, parting": 1.83, "H–Cl, forming": 1.31, "Mo–O, forming": 1.96}, "barrier_eV": {"r²SCAN+rVV10": 0.66, "rev-vdW-DF2": 0.6, "optB88-vdW": 0.56, "HSE06-D3(BJ)": 0.64, "spread": "0.10 eV (15%)"}, "top_eV": {"r²SCAN+rVV10": -0.41, "rev-vdW-DF2": -0.31, "optB88-vdW": -0.62, "HSE06-D3(BJ)": -0.51, "spread": "0.31 eV (76%)"}, "reaction_energy_with_the_by_product_in_the_gas_eV": {"r²SCAN+rVV10": -0.2, "rev-vdW-DF2": -0.15, "optB88-vdW": -0.4, "HSE06-D3(BJ)": -0.35, "spread": "0.25 eV (125%)"}, "the_same_with_the_product_settled_to_a_lower_form_which_the_rates_do_not_use_eV": {"r²SCAN+rVV10": -0.67, "rev-vdW-DF2": -0.5, "optB88-vdW": -0.65, "HSE06-D3(BJ)": -0.72, "spread": "0.22 eV (33%)"}, "desorption_barrier_of_the_by_product_eV": {"r²SCAN+rVV10": 0.34, "rev-vdW-DF2": 0.31, "optB88-vdW": 0.4, "HSE06-D3(BJ)": 0.37, "spread": "0.09 eV (26%)"}, "vibrations": "calculated", "log10_prefactor_per_second_at_400_C": 13.3, "notes_on_the_results": {"doubts": ["Another proposed path, which might be lower, came to nothing in DFT."]}}, "log10_rate_of_the_fastest_reaction_per_site_per_second": {"r²SCAN+rVV10": [3.1, 2.3, 1.8], "rev-vdW-DF2": [2.2, 1.6, 1.2], "optB88-vdW": [4.1, 3.7, 3.1], "HSE06-D3(BJ)": [3.8, 3.0, 2.4], "spread": [1.9, 2.1, 1.9]}, "other_reactions": [{"equation": "MoCl₅ → MoCl₄* + Cl*", "no_result": "DFT followed it, but its top, its product or its rate was unsound, so its values are left out. As calculated it wasn't clearly faster than those that are given, though it might be."}]}}, "inhibitor_on_the_clean_surfaces": {"TiSi₂(001)": {"cell": "1.57 nm², 96 atoms before the gas, 3×3 k-points and 540 eV", "doubts": ["Some of these results are doubtful; see the notes after them."], "whole_molecule": {"held_by": "1 bond between its O and the face's Si, 1 bond between its C and the face's Si and 1 bond between its O and the face's Ti", "shortest_distances_Å": {"its O to the face's Si": 1.8, "its C to the face's Si": 1.97, "its O to the face's Ti": 2.22}, "its_most_stretched_bond": "C–O, by 21%", "bader_charge_of_the_bound_molecule_e": -1.54, "binding_energy_eV": {"r²SCAN+rVV10": -2.45, "rev-vdW-DF2": -2.27, "optB88-vdW": -2.32, "spread": "0.18 eV (7%)"}, "vibrations": "calculated", "desorption": {"log10_prefactor_per_second_at_400_C": 18.5, "log10_rate_constant_per_second": {"r²SCAN+rVV10": [-4.0, 1.0, 4.2], "rev-vdW-DF2": [-2.3, 2.3, 5.3], "optB88-vdW": [-2.8, 2.0, 5.0], "spread": [1.7, 1.3, 1.1]}}}, "fastest_reaction_by_r²SCAN+rVV10_at_400_C": {"equation": "butanal → C₄H₇O* + H*, by C–H scission", "doubts": ["Some of these results are doubtful; see the notes after them."], "sort": "scission of one of its C–H bonds", "lengths_at_its_top_Å": {"C–H, parting": 1.71}, "bader_charge_of_the_gas's_atoms_at_its_end_e": -2.44, "barrier_eV": {"r²SCAN+rVV10": 0.81, "rev-vdW-DF2": 0.71, "optB88-vdW": 0.79, "spread": "0.10 eV (12%)"}, "top_eV": {"r²SCAN+rVV10": -1.64, "rev-vdW-DF2": -1.56, "optB88-vdW": -1.53, "spread": "0.11 eV (7%)"}, "vibrations": "calculated", "log10_prefactor_per_second_at_400_C": 12.5, "notes_on_the_results": {"doubts": ["By r²SCAN+rVV10 at 400 °C its H could return within a second, so its rate holds only if that H is carried off.", "Its reaction energy is that of a lower form of the product, to which no way was calculated."]}}, "notes_on_the_results": {"doubts": ["The bound molecule has a bond far longer than in the gas (C–O, by 21%), so it's only loosely called whole."]}}, "SiO₂": {"cell": "1.45 nm², 101 atoms before the gas, 1×1 k-points and 540 eV", "whole_molecule": {"held_by": "2 hydrogen bonds between its O and the face's H", "shortest_distances_Å": {"its O to the face's H": 1.8}, "bader_charge_of_the_bound_molecule_e": 0.05, "binding_energy_eV": {"r²SCAN+rVV10": -1.19, "rev-vdW-DF2": -1.14, "optB88-vdW": -1.36, "HSE06-D3(BJ)": -1.23, "ωB97M-V": -1.19, "spread": "0.22 eV (18%)"}, "vibrations": "calculated", "desorption": {"log10_prefactor_per_second_at_400_C": 17.8, "log10_rate_constant_per_second": {"r²SCAN+rVV10": [7.6, 9.9, 11.3], "rev-vdW-DF2": [8.1, 10.2, 11.6], "optB88-vdW": [5.9, 8.6, 10.2], "HSE06-D3(BJ)": [7.2, 9.5, 11.0], "ωB97M-V": [7.6, 9.9, 11.3], "spread": [2.2, 1.6, 1.4]}}}, "fastest_reaction_by_r²SCAN+rVV10_at_400_C": {"equation": "butanal → C₄H₈O*, with new covalent bonds", "sort": "a reaction in which the face's O–Si bond parts", "lengths_at_its_top_Å": {"O–Si, parting": 1.91, "C–O, forming": 1.87, "O–Si, forming": 1.84}, "bader_charge_of_the_gas's_atoms_at_its_end_e": -0.22, "barrier_eV": {"r²SCAN+rVV10": 1.85, "rev-vdW-DF2": 1.86, "optB88-vdW": 1.96, "HSE06-D3(BJ)": 2.03, "ωB97M-V": 1.96, "spread": "0.18 eV (10%)"}, "top_eV": {"r²SCAN+rVV10": 0.66, "rev-vdW-DF2": 0.72, "optB88-vdW": 0.6, "HSE06-D3(BJ)": 0.79, "ωB97M-V": 0.77, "spread": "0.19 eV (29%)"}, "vibrations": "calculated and estimated", "log10_prefactor_per_second_at_400_C": 12.0}, "other_reactions": [{"equation": "O–H* + butanal → O–(butanal·H)*", "r²SCAN+rVV10": {"top_eV": 0.0}, "notes_on_the_results": {"doubts": ["At 400 °C its product mostly falls back."]}}]}}, "inhibitor_layers": {"TiSi₂(001)": {"form": "a layer of C₄H₇O and H from butanal, held by O–Ti, C–Si and C–Ti bonds (butanal → C₄H₇O* + H*)", "molecules_in_the_cell": 6, "molecules_per_nm2": 3.8, "height_Å": 5.3, "bonds_to_the_face": {"C–Ti": {"for_each_molecule": 1.2, "mean_Å": 2.44}, "C–Si": {"for_each_molecule": 2.0, "mean_Å": 2.03}, "O–Ti": {"for_each_molecule": 1.0, "mean_Å": 1.96}, "O–Si": {"for_each_molecule": 0.3, "mean_Å": 1.72}}, "share_of_the_face_hidden_from_above": 0.89, "widest_opening_from_above_Å": 2.0, "widest_opening_with_one_missing_Å": 3.1, "energy_of_adding_the_first_eV": {"r²SCAN+rVV10": -2.01, "rev-vdW-DF2": -1.87, "optB88-vdW": -1.85, "spread": "0.16 eV (8%)"}, "loss_by_heat": {"equation": "C₄H₇O* → C₃H₇* + CO*", "doubts": ["Some of these results are doubtful; see the notes after them."], "top_eV": {"r²SCAN+rVV10": 1.55, "rev-vdW-DF2": 1.47, "optB88-vdW": 1.45, "spread": "0.10 eV (6%)"}, "reaction_energy_eV": {"r²SCAN+rVV10": 1.34, "rev-vdW-DF2": 1.3, "optB88-vdW": 1.23, "spread": "0.11 eV (8%)"}, "vibrations": "calculated and estimated", "log10_rate_of_crossing_its_top_per_molecule_per_second": {"r²SCAN+rVV10": [-1.2, 2.1, 4.2], "rev-vdW-DF2": [-0.4, 2.7, 4.7], "optB88-vdW": [-0.2, 2.9, 4.9], "spread": [1.0, 0.8, 0.7]}, "notes_on_the_results": {"doubts": ["By r²SCAN+rVV10 at 400 °C its product mostly falls back, so its rate of crossing is an upper limit on its decomposing by this path.", "In C₄H₇O* → C₃H₇* + CO* nothing was followed to the gas. Its products lie where the path ended, which may be far above their lowest places. So the molecule may decompose nearly as fast as it crosses that top."]}}}, "SiO₂": {"no_layer": "No layer was built, since by r²SCAN+rVV10 the whole molecule leaves within a second even at 100 °C, and no reaction that was found would leave a lasting product within an hour at 1 kPa and up to 400 °C."}}, "precursor_on_a_full_layer": {"TiSi₂(001)": {"note": "These take the layer as given, though r²SCAN+rVV10 doesn't show it to stay at 400 or 550 °C.", "cell": "1.57 nm², with 174 atoms in the slab and its layer, 2×2 k-points and a cutoff of 540 eV", "doubts": ["Some of these results are doubtful; see the notes after them."], "whole_molecule": {"held_by": "bonding of its Cl to the face's Ti, bonding of its Mo to the face's Si, bonding of its Mo to an inhibitor's H and bonding of its Cl to the face's Si", "shortest_distances_Å": {"its Cl to the face's Ti": 2.41, "its Mo to the face's Si": 2.68}, "height_of_its_Mo_above_the_undisturbed_layer's_highest_heavy_atom_Å": -2.8, "bader_charge_of_the_bound_molecule_e": -1.36, "binding_energy_eV": {"r²SCAN+rVV10": -2.81, "rev-vdW-DF2": -2.53, "optB88-vdW": -2.67, "spread": "0.28 eV (10%)"}, "vibrations": "estimated", "desorption": {"log10_prefactor_per_second_at_400_C": 19.4, "log10_rate_constant_per_second": {"r²SCAN+rVV10": [-6.0, -0.4, 3.2], "rev-vdW-DF2": [-3.3, 1.7, 4.9], "optB88-vdW": [-4.7, 0.7, 4.1], "spread": [2.7, 2.1, 1.7]}}}, "reactions": "No further reaction was searched, since in the learned potential the precursor reacts freely with the face itself. The products of scission of its Mo–Cl bond didn't keep their bonds as DFT relaxed them.", "notes_on_the_results": {"doubts": ["The search moved inhibitors by up to 1.7 Å across the face, and the energies include that. No barrier to those moves was calculated, so the layer may block more than this shows.", "Other bonds changed too, or an inhibitor was pushed up, and the energies include that."]}}}, "comparison": {"about": "These are calculated steps on ideal slabs, and no forecast of whether or where a film grows, even where the methods agree. A rule that we built on such steps called 22 of 50 published cases of selective deposition rightly (44%), where always saying “no selectivity” gets 25. What follows comes from the same states as the rates above. The precursor's uptake is how often an empty site gains it for at least a second. Where the bound molecule stays that long, every collision is assumed to count, less any that a calculated saddle before that state turns back. Otherwise it's the collisions times the chance of its likeliest reaction that leaves its central atom there. It has a range where a product can fall back or carry that atom off, or where the whole molecule, if it ignored its neighbours, would fill most sites but leaves within a second, as the further step that uses that state up takes a second or no time. Where r²SCAN+rVV10 has a by-product leave within that second, its calculated exit is the further step, and gives no range. By our own criterion the inhibitor stays where a lone molecule takes the layer's form within 100 s at 100 Pa, and then can't return to the gas within a second. A form that loses an H to a metal, or an acidic one to a bare metallic nitride's N or a metal's adsorbed O (whose hop to the metal is assumed), stays instead unless it's over 0.2 eV uphill in free energy, with that H adsorbed or gone as H₂ at 0.1 Pa, and always where we lack the H's energy. The layer is then taken to be complete, unless heat removes one of its molecules, or takes one over the top of a scission on a metal (other than a β hydrogen's), within a second, which may only thin it, and the precursor then has no rate. Nor has it where a form that wouldn't last crosses such a top, or loses one of two fragments other than H, sooner than it returns to the gas. Otherwise, where no form stays the surface is taken to be clean, though a few molecules may still break there, and where only another form does, whose layer wasn't calculated, the precursor has no rate. A layer is full by our own cut-off on what a further molecule gains, and a missing molecule's site is as it was before the inhibitor came. Further bonds, cross-links and reactions of a molecule's leftover ligands are left out, and only a few sorts of loss were searched. A form that has given off a by-product is assumed not to return, though on a hydroxylated oxide it might, by taking a neighbouring OH's proton.", "the_inhibitor's_fate": {"TiSi₂(001)": {"r²SCAN+rVV10": ["stays but may not fill its layer", "thins or decomposes", "thins or decomposes"], "rev-vdW-DF2": ["stays but may not fill its layer", "thins or decomposes", "thins or decomposes"], "optB88-vdW": ["stays but may not fill its layer", "thins or decomposes", "thins or decomposes"]}, "SiO₂": {"r²SCAN+rVV10": ["reacts too slowly to stay", "reacts too slowly to stay", "reacts too slowly to stay"], "rev-vdW-DF2": ["reacts too slowly to stay", "reacts too slowly to stay", "doesn't stay"], "optB88-vdW": ["reacts too slowly to stay", "reacts too slowly to stay", "doesn't stay"], "HSE06-D3(BJ)": ["reacts too slowly to stay", "reacts too slowly to stay", "reacts too slowly to stay"], "ωB97M-V": ["reacts too slowly to stay", "reacts too slowly to stay", "reacts too slowly to stay"]}}, "log10_of_the_precursor's_uptake_on_TiSi₂(001)_over_that_on_SiO₂": {"without the inhibitor": {"r²SCAN+rVV10": [1.0, 1.8, 2.2], "rev-vdW-DF2": [2.0, 2.5, 2.8], "optB88-vdW": [0.0, 0.4, 1.0], "spread": [2.0, 2.1, 1.8]}}, "at_400_C": {"the inhibitor": "By r²SCAN+rVV10, on TiSi₂(001) the inhibitor thins or decomposes, and on SiO₂ it reacts too slowly to stay. On TiSi₂(001) the layer's form lasts only if the H that it loses is carried off. On TiSi₂(001) heat breaks up a better-held molecule of the layer in very roughly 10^-2 s (C₄H₇O* → C₃H₇* + CO*, +1.3 eV), though its fragments may rejoin. What that leaves can differ from the calculated gap.", "without the inhibitor": "By r²SCAN+rVV10, on TiSi₂(001) the precursor binds by 7.5 eV and stays, and is assumed to be taken up at every collision, which is an upper limit, as any barrier on its way in is left out. On SiO₂ the precursor is taken up by reacting (O–H* + MoCl₅ → O–MoCl₄* + HCl), at about 10^2 s⁻¹. On SiO₂ that reaction may have an easier way than the one that is given, so the rate may be too low. Its calculated uptake is at least tenfold faster on TiSi₂(001) by r²SCAN+rVV10 and rev-vdW-DF2, but within tenfold on the two by optB88-vdW. It's over 1 s⁻¹ on both by all 3 methods."}}}